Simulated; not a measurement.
{"formula": "FeCoRhIr", "space_group": "Pmmm", "property": "Bader charges", "method": {"name": "r²SCAN, with Bader's analysis of the density", "program": "our DFT code", "known_error": "In our tests on over 100 crystals, our DFT code's and VASP's mean charges of an element differed by 0.01 e in the median, and by about 0.3 e at most, in perchlorates, where our DFT code's match a calculation with all the electrons."}, "notes": ["A Bader charge is not an oxidation state: in a salt it's usually smaller, and in an alloy it also counts how the atoms share the space.", "Our own script averages the atoms' charges, and gives any maximum of the density on a bond between two like atoms of a non-metal or metalloid to those atoms.", "Electrons between the atoms, as in an electride, count as an atom's unless the density has a maximum there.", "The values leave out spin–orbit coupling.", "The remaining notes are on the crystal's structure and ground state.", "r²SCAN puts the magnetic metals Cr, Fe and Co too low in energy beside many of their compounds, so one that has been made can seem unstable, most of all where that element is among its competing phases.", "r²SCAN can give a metal moments that are too large, or that the real one lacks, and can choose the wrong order."], "caution": "The crystal's structure or ground state is in some doubt; see the notes after the results.", "values": {"mean_charges_e": {"Fe": 0.77, "Co": 0.44, "Rh": -0.43, "Ir": -0.78}, "mean_basin_volumes_Å3": {"Fe": 9.6, "Co": 10.1, "Rh": 15.1, "Ir": 17.3}}, "structure": {"cell": {"a": 3.422, "b": 3.898, "c": 3.901}, "sites": [["Fe", "1a", 0, 0, 0], ["Co", "1g", 0, 0.5, 0.5], ["Rh", "1d", 0.5, 0, 0.5], ["Ir", "1f", 0.5, 0.5, 0]], "relaxed_in": "r²SCAN", "starting_structure": "a calculated one from the Alexandria database"}, "ground_state": {"method": "r²SCAN", "program": "our DFT code", "energy_above_hull_meV_per_atom": 67, "magnetic_order": "antiferromagnetic"}, "notes_on_the_results": {"notes": ["The remaining notes are on the crystal's structure and ground state.", "In its magnetic order, a distortion strains the crystal by up to 0.5%, which is averaged out in the structure that is given."]}, "run_times": {"this_property": ["Our DFT code, r²SCAN single point with Bader charges (8 atoms, 840 k-points, spin-polarised): 70 s on 16 vCPUs (AMD EPYC)."]}}